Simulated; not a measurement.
{"material": "amorphous Si₄₀Hf₃₄Al₂₆ oxide", "family": "amorphous high-κ oxides", "design": {"base": "Hf", "second": "Al", "second_percent": 26, "third": "Si", "third_percent": 40, "fourth": null, "fourth_percent": 0, "nitrogen": 0}, "nominal_atomic_percent": {"Al": 9.06, "Hf": 11.85, "O": 65.16, "Si": 13.94}, "method": "One cell of this glass, which learned potentials quenched from the melt and DFT then relaxed. One cell's values scatter about the glass's. Springs kept the hot anions from pairing. So fast a quench leaves more disorder than a real glass has, and the composition may really crystallise or unmix. VASP then calculated the cells in r²SCAN+rVV10 at one k-point, without spin. A cell counts as relaxed if no force is over 0.15 eV/Å. A learned potential proposes how the ions follow a strain or a field, and directions in which it slides are pinned. That can leave one cell's modulus a fifth too high. The moduli are Voigt's averages, an upper bound. Neighbours are counted within 1.32 times the cation's usual distance to its three nearest anions, and their means are over the cations. The mean bond length averages each kind of bond's median. The formation energy is from the elements' crystals and molecules, whose runs had their own cutoff and k-meshes, with no correction. The electrons' responses are plain r²SCAN's. The spectrum is of independent electrons on a finer mesh, with the empty bands raised by HSE06's shift. Tauc's line is fitted where α is 30,000 to 200,000 per cm, and no gap is given where it ends well below the cells' lowest transitions. The index is at 633 nm, from ε∞ in a finite field, with that spectrum's dispersion.", "check_against_measurements": {"summary": "Against measurements on dense films and bulk glasses of oxides and oxynitrides, this method's mean error, and its root-mean-square error in a change, were: density 1% low and 5% (45 cases); Young's modulus 18% low and 21% (29 cases); index 1% high and 3% (34 cases); dielectric constant κ 3% low and 37% (76 cases); Tauc gap 13% low and 23% (31 cases, and 1 with no value). Over amorphous materials of all sorts, they were 1% high and 2% for 50 bond lengths, and 1% high and 13% for 53 coordination numbers. No formation energy or thermal conductivity was compared.", "properties": {"density": {"bar": "met", "least_change_taken_as_resolved": "12%"}, "Young's modulus": {"bar": "missed, with an error in a change of 21% (23% among films), against a bar of 11% and 64% for predicting no change", "least_change_taken_as_resolved": "26%"}, "refractive index": {"bar": "missed, with an error in a change of 4.1% among films, against a bar of 3.5% and 19% for predicting no change", "least_change_taken_as_resolved": "7%"}, "dielectric constant κ": {"bar": "missed, with an error in a change of 37% (45% among films), against a bar of 15% and 90% for predicting no change", "least_change_taken_as_resolved": "57%"}, "Tauc gap": {"bar": "missed, with an error in a change of 23%, against a bar of 9% and 39% for predicting no change", "least_change_taken_as_resolved": "26%"}, "mean bond length": {"bar": "missed, with an error in a change of 2.7% among films, against a bar of 2% and 22% for predicting no change", "least_change_taken_as_resolved": "4%"}, "mean coordination number": {"bar": "missed, with an error in a change of 13% (15% among films), against a bar of 10% and 69% for predicting no change", "least_change_taken_as_resolved": "17%"}}}, "atoms_in_the_cell": {"Al": 10, "Hf": 12, "O": 67, "Si": 14}, "density_g_per_cm3": 4.605, "youngs_modulus_gpa": 88.903, "mean_coordination": 4.917, "mean_bond_length_angstrom": 1.876, "formation_energy_ev_per_atom": -3.243, "bulk_modulus_gpa": 66.719, "shear_modulus_gpa": 34.784, "failures": [], "structure_from_the_learned_potential": {"cubic_cell_side_angstrom": 11.222, "positions_angstrom": {"Al": [[6.292, 7.042, 7.633], [6.381, 1.543, 6.064], [7.25, 9.441, 6.512], [3.034, 2.084, 6.642], [4.826, 4.593, 5.928], [2.116, 5.046, 5.845], [8.047, 8.602, 0.034], [4.457, 10.968, 6.386], [10.197, 4.089, 6.412], [10.994, 3.612, 0.662]], "Hf": [[1.702, 10.506, 5.235], [9.214, 6.517, 8.051], [2.07, 6.7, 0.123], [0.862, 2.385, 4.115], [1.026, 10.09, 2.055], [7.077, 5.442, 10.693], [1.455, 4.287, 8.939], [1.444, 7.608, 8.206], [3.842, 7.975, 5.444], [9.443, 3.273, 9.144], [10.079, 0.476, 7.411], [1.629, 7.115, 3.172]], "O": [[7.907, 7.893, 7.256], [2.206, 2.226, 8.298], [6.158, 10.889, 6.583], [3.931, 7.148, 11.206], [9.494, 7.614, 10.901], [0.6, 3.901, 5.571], [1.742, 1.378, 5.648], [10.995, 5.394, 0.754], [8.587, 3.783, 5.351], [4.822, 2.572, 10.31], [10.843, 6.496, 3.384], [2.873, 4.489, 10.448], [1.206, 7.997, 1.409], [8.3, 5.719, 0.987], [2.096, 8.643, 9.933], [0.94, 3.157, 1.94], [5.357, 4.835, 0.166], [10.046, 2.4, 7.223], [2.273, 5.548, 1.879], [1.089, 6.182, 9.746], [0.127, 3.247, 10.179], [3.697, 10.112, 5.073], [6.206, 5.344, 6.847], [6.078, 3.496, 5.372], [4.994, 7.467, 8.784], [3.791, 5.938, 5.534], [2.658, 0.102, 9.937], [9.323, 5.26, 9.966], [1.236, 6.508, 5.18], [1.98, 5.718, 7.533], [10.866, 4.534, 8.081], [3.574, 3.274, 1.378], [9.963, 5.89, 6.058], [7.38, 3.465, 9.9], [8.006, 2.987, 2.841], [2.975, 11.212, 7.359], [0.544, 0.076, 8.32], [8.688, 0.662, 1.966], [8.006, 9.967, 10.211], [2.614, 10.193, 0.933], [5.665, 8.246, 6.282], [7.085, 2.539, 7.35], [10.76, 10.676, 5.736], [2.231, 8.633, 6.606], [1.325, 0.392, 3.433], [1.317, 9.09, 3.848], [6.612, 0.853, 9.478], [4.559, 9.518, 10.411], [3.325, 3.774, 6.459], [7.718, 1.318, 4.943], [3.497, 7.633, 3.577], [7.331, 6.34, 8.959], [9.203, 1.126, 9.319], [8.24, 9.748, 5.131], [10.108, 10.044, 3.29], [8.258, 9.281, 1.6], [4.575, 1.469, 6.072], [6.878, 1.972, 0.662], [10.371, 8.236, 5.29], [6.506, 7.66, 11.033], [10.673, 10.502, 0.953], [9.418, 2.857, 0.603], [10.148, 2.165, 4.135], [8.353, 10.636, 7.75], [8.545, 4.522, 7.573], [10.773, 7.758, 8.096], [2.465, 3.751, 3.817]], "Si": [[2.038, 0.597, 8.57], [5.037, 7.95, 10.328], [6.408, 2.2, 10.348], [4.163, 3.796, 11.169], [9.775, 9.645, 4.828], [7.977, 11.216, 9.268], [7.288, 3.962, 6.551], [8.259, 2.134, 1.492], [8.556, 2.501, 4.282], [2.39, 3.953, 2.226], [2.987, 9.888, 10.627], [9.661, 6.09, 0.174], [9.325, 10.415, 1.876], [10.796, 6.728, 4.957]]}}, "structure_relaxed_by_dft": {"cubic_cell_side_angstrom": 11.182, "positions_angstrom": {"Al": [[6.285, 7.008, 7.609], [6.354, 1.527, 6.038], [7.228, 9.399, 6.488], [3.019, 2.083, 6.621], [4.812, 4.577, 5.889], [2.112, 5.026, 5.809], [8.017, 8.564, 0.042], [4.441, 10.916, 6.382], [10.167, 4.079, 6.397], [10.971, 3.577, 0.65]], "Hf": [[1.695, 10.463, 5.227], [9.201, 6.478, 8.042], [2.043, 6.66, 0.119], [0.867, 2.36, 4.094], [1.01, 10.054, 2.045], [7.067, 5.436, 10.68], [1.449, 4.29, 8.883], [1.437, 7.602, 8.178], [3.844, 7.959, 5.4], [9.398, 3.261, 9.124], [10.044, 0.477, 7.394], [1.621, 7.102, 3.154]], "O": [[7.89, 7.864, 7.236], [2.193, 2.221, 8.271], [6.142, 10.849, 6.561], [3.906, 7.128, 0.0], [9.461, 7.578, 10.87], [0.606, 3.885, 5.562], [1.729, 1.365, 5.645], [11.001, 5.366, 0.739], [8.566, 3.767, 5.341], [4.782, 2.58, 10.235], [10.78, 6.473, 3.348], [2.84, 4.496, 10.423], [1.18, 7.972, 1.393], [8.296, 5.676, 1.03], [2.096, 8.635, 9.895], [0.953, 3.14, 1.937], [5.337, 4.83, 0.152], [10.045, 2.396, 7.206], [2.278, 5.525, 1.886], [1.067, 6.174, 9.691], [0.131, 3.23, 10.125], [3.687, 10.076, 5.054], [6.19, 5.323, 6.806], [6.054, 3.459, 5.352], [4.98, 7.426, 8.757], [3.778, 5.918, 5.488], [2.66, 0.127, 9.933], [9.289, 5.232, 9.954], [1.221, 6.474, 5.141], [1.979, 5.718, 7.491], [10.809, 4.568, 8.06], [3.581, 3.255, 1.38], [9.917, 5.872, 6.036], [7.349, 3.456, 9.861], [7.951, 2.991, 2.831], [2.961, 11.141, 7.353], [0.539, 0.061, 8.307], [8.642, 0.667, 1.964], [7.96, 9.918, 10.172], [2.626, 10.148, 0.959], [5.654, 8.221, 6.268], [7.064, 2.509, 7.335], [10.71, 10.653, 5.713], [2.216, 8.591, 6.556], [1.325, 0.402, 3.416], [1.309, 9.061, 3.835], [6.565, 0.838, 9.435], [4.564, 9.493, 10.375], [3.321, 3.77, 6.454], [7.703, 1.302, 4.93], [3.487, 7.622, 3.536], [7.309, 6.294, 8.929], [9.156, 1.117, 9.287], [8.192, 9.695, 5.085], [10.086, 10.019, 3.269], [8.223, 9.239, 1.606], [4.549, 1.455, 6.056], [6.828, 1.97, 0.652], [10.348, 8.218, 5.265], [6.487, 7.617, 11.0], [10.622, 10.473, 0.923], [9.378, 2.851, 0.593], [10.114, 2.157, 4.092], [8.321, 10.585, 7.711], [8.514, 4.494, 7.56], [10.731, 7.759, 8.053], [2.481, 3.725, 3.828]], "Si": [[2.032, 0.593, 8.559], [5.015, 7.916, 10.3], [6.366, 2.196, 10.293], [4.139, 3.792, 11.123], [9.734, 9.618, 4.806], [7.933, 11.165, 9.227], [7.262, 3.939, 6.536], [8.209, 2.135, 1.482], [8.526, 2.495, 4.262], [2.402, 3.936, 2.235], [2.992, 9.863, 10.606], [9.645, 6.061, 0.203], [9.285, 10.384, 1.861], [10.739, 6.703, 4.926]]}}, "run_times": ["melt and quench on the learned potential PET-MAD-S 1.6 (with VASP's single points, to correct its pressure), 6 runs (98 to 103 atoms): 6,500 to 10,421 s each on 4 vCPUs (AMD EPYC).", "r²SCAN+rVV10 relaxation in VASP, 6 runs (98 to 103 atoms): 307 to 610 s each on 16 vCPUs (AMD EPYC, Intel Xeon).", "r²SCAN response to a field in VASP, 4 runs (98 to 103 atoms): 686 to 1,679 s each on 16 vCPUs (AMD EPYC, Intel Xeon).", "r²SCAN+rVV10 force constants in VASP, 4 runs (98 to 103 atoms): 458 to 1,043 s each on 16 vCPUs (AMD EPYC, Intel Xeon).", "r²SCAN+rVV10 elastic constants in VASP, 5 runs (98 to 103 atoms): 660 to 1,225 s each on 16 vCPUs (AMD EPYC, Intel Xeon).", "HSE06 levels in VASP, 4 runs (98 to 103 atoms): 114 to 229 s each on 16 vCPUs (AMD EPYC, Intel Xeon).", "r²SCAN optical spectrum in VASP, 4 runs (98 to 103 atoms): 361 to 1,085 s each on 16 vCPUs (AMD EPYC, Intel Xeon).", "r²SCAN+rVV10 elastic constants in VASP, with no result: 1,085 s on 16 vCPUs (Intel Xeon)."]}